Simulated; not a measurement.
{"formula": "Ag2NiVS4", "space_group": "P-42m", "property": "Bader charges", "method": {"name": "r²SCAN, with Bader's analysis of the density", "program": "our DFT code", "known_error": "In our tests on over 100 crystals, our DFT code's and VASP's mean charges of an element differed by 0.01 e in the median, and by about 0.3 e at most, in perchlorates, where our DFT code's match a calculation with all the electrons."}, "notes": ["A Bader charge is not an oxidation state: in a salt it's usually smaller, and in an alloy it also counts how the atoms share the space.", "Our own script averages the atoms' charges, and gives any maximum of the density on a bond between two like atoms of a non-metal or metalloid to those atoms.", "The remaining notes are on the crystal's structure and ground state.", "r²SCAN's large moments can open a gap in a chalcogenide or pnictide of Fe, Co or Ni that is really a metal, as FeSe is, though a real gap may also be over twice as wide.", "r²SCAN can choose the wrong magnetic order, or give one to a crystal that really has none."], "caution": "The crystal's structure or ground state is in some doubt; see the notes after the results.", "structure": {"cell": {"a": 5.912, "c": 5.423}, "sites": [["Ag", "2e", 0.5, 0, 0], ["Ni", "1b", 0.5, 0.5, 0.5], ["V", "1d", 0.5, 0.5, 0], ["S", "4n", 0.2902, 0.2902, 0.2521]], "relaxed_in": "r²SCAN", "starting_structure": "a calculated one from the Open Quantum Materials Database"}, "values": {"mean_charges_e": {"Ag": 0.44, "Ni": 0.57, "V": 1.49, "S": -0.74}, "mean_basin_volumes_Å3": {"Ag": 22.9, "Ni": 12.9, "V": 9.6, "S": 28.6}}, "ground_state": {"method": "r²SCAN", "program": "our DFT code", "energy_above_hull_meV_per_atom": 26, "magnetic_order": "antiferromagnetic"}, "notes_on_the_results": {"notes": ["The basins leave out 4% of the cell, where the density is under 0.001 electrons per bohr³.", "The remaining notes are on the crystal's structure and ground state.", "In its magnetic order, a distortion shifts atoms by up to 0.05 Å, which is averaged out in the structure that is given."]}, "run_times": {"this_property": ["Our DFT code, r²SCAN single point with Bader charges (32 atoms, 64 k-points, spin-polarised): 92 s on 16 vCPUs (AMD EPYC)."]}}